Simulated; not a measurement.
{"formula": "Y3Mg3Au2Zn", "space_group": "P-62m", "property": "electric field gradients and quadrupole couplings", "method": {"name": "r²SCAN", "program": "dft", "known_error": "These runs use's own PAW data, which differ from the ground state's."}, "notes": ["The gradients are for atoms at rest. Vzz is the tensor's principal value of largest size. A coupling is the size of eQVzz/h, for the isotope's tabulated quadrupole moment Q (Stone, IAEA, INDC(NDS)-0833, 2021).", "Spin–orbit coupling is left out, which can move the gradients at and beside Au. In our tests it moved some heavy elements' by next to nothing, and Bi's in Bi₂Se₃ by over half."], "caution": "Some of these results are doubtful; see the notes after them.", "values": {"sites": {"Y": {"Vzz_1e21_V_per_m2": 4.32, "asymmetry": 0.2}, "Mg": {"Vzz_1e21_V_per_m2": 0.43, "asymmetry": 0.33, "isotope": "25Mg", "quadrupole_coupling_size_MHz": 2.06, "highest_NQR_line_MHz": 0.606}, "Au": {"Vzz_1e21_V_per_m2": 18.4, "asymmetry": 0.0, "Vzz_axis": "along c", "isotope": "197Au", "quadrupole_coupling_size_MHz": 244, "highest_NQR_line_MHz": 122}, "Zn": {"Vzz_1e21_V_per_m2": null}}}, "structure": {"cell": {"a": 7.623, "c": 4.042}, "sites": [["Y", "3f", 0.4139, 0, 0], ["Mg", "3g", 0.7554, 0, 0.5], ["Au", "2d", "1/3", "2/3", 0.5], ["Zn", "1a", 0, 0, 0]], "relaxed_in": "r²SCAN", "starting_structure": "a calculated one from the Open Quantum Materials Database"}, "ground_state": {"method": "r²SCAN", "program": "dft", "energy_above_hull_meV_per_atom": 0, "magnetic_order": "none"}, "notes_on_the_results": {"notes": ["In 10²¹ V/m², Vzz comes out as +1.46 (asymmetry 0.00) at Zn. That isn't given as a value, since it changes much with the k-points.", "By Löwdin's projections in the DFT code, Au's d orbitals hold 9.62 electrons, and dxy + dx²−y² − (dxz + dyz)/2 − dz² is +0.02, with z along the axis of Vzz. These counts move charge from anions to cations, so they compare only between sites with like neighbours, and to about 0.03 electron. A positive imbalance makes Vzz more positive, but uneven p orbitals, which aren't counted, often outweigh it.", "The gradient at Au is less sure than the known error says. Those of linear gold(I) were 11 to 38% too small, and those of square-planar gold(III) up to 1.9 mm/s off, most of all where the measured one is near zero.", "At Y and Mg, a coarser mesh of k-points may change the gradient by up to a quarter, or by 0.04 × 10²¹ V/m² where it is small."]}, "run_times": {"this_property": ["r²SCAN single point with electric field gradients (9 atoms, 2,420 k-points): 1.8 min on 4 vCPUs (Intel Xeon).", "r²SCAN single point with electric field gradients on a coarser k-mesh as a check (9 atoms, 1,296 k-points): 48 s on 4 vCPUs (Intel Xeon).", "r²SCAN single point (9 atoms, 588 k-points): 32 s on 4 vCPUs (AMD EPYC).", "Together these used 13 vCPU-minutes."]}}